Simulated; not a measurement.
{"formula": "ZnAs", "space_group": "Pbca", "property": "relaxed structure and ground state", "method": {"name": "r²SCAN", "program": "VASP 6.6.1", "in_general": "The crystal is relaxed with density functional theory in VASP, a plane-wave PAW code, using r²SCAN, a meta-GGA functional, with spin. DFT starts from a learned potential's guess (PET-MAD or PET-OMat) where that lies near the starting structure, and from the starting structure too where the guess goes far. A few collinear magnetic orders are tried wherever a moment survives, and the relaxation keeps the starting symmetry unless such an order lowers it. All this is at 0 K, for perfectly ordered crystals, without zero-point energy, spin–orbit coupling, a Hubbard U or long-range dispersion forces. VASP gives the energies, forces and stresses, and our own optimiser moves the atoms and the cell, with the stress corrected for the finite cutoff."}, "structure": {"cell": {"a": 5.679, "b": 7.238, "c": 7.564}, "sites": [["Zn", "8c", 0.0363, 0.1151, 0.1334], ["As", "8c", 0.1367, 0.574, 0.8989]], "relaxed_in": "r²SCAN", "starting_structure": "a measured one from the Crystallography Open Database", "before_relaxation": {"space_group": "Pbca", "cell": {"a": 5.673, "b": 7.275, "c": 7.557}, "sites": [["Zn", "8c", 0.0414, 0.1202, 0.1355], ["As", "8c", 0.1382, 0.5727, 0.8992]]}}, "values": {"volume_Å3_per_atom": 19.43, "density_g_per_cm3": 6.0, "formation_energy_eV_per_atom": -0.2, "cohesive_energy_eV_per_atom": 2.36, "band_gap_eV": 0.61, "least_direct_gap_eV": 1.01, "magnetic_order": "none"}, "measured": ["Measured at 300 K: a = 5.673 Å, b = 7.275 Å and c = 7.557 Å (Fischer et al., Inorganic Chemistry, 2014; COD 4340532). The relaxed volume is 0.3% smaller. In the measured cell, the relaxed fractional coordinates put every atom within 0.05 Å of its measured place."], "notes_on_the_results": {"notes": ["Relaxed ZnAs: space group Pbca, 16 atoms in the primitive cell, 19.43 Å³ per atom, 6.00 g/cm³", "Neighbours: Zn has 4 As at 2.47 to 2.66 Å and 1 Zn at 2.65 Å [ZnAs₄, with angles of 89 to 132°]. As has 1 As at 2.43 Å and 4 Zn at 2.47 to 2.66 Å.", "Formation energy: −0.200 eV per atom, from hcp Zn (space group P6_3/mmc) and black As (space group Cmce, not its usual form).", "Magnetism: no moments survive from a start with parallel spins.", "Band gap (r²SCAN): 0.61 eV, indirect, from a point near k = (0.45, 0, 0) to a point near k = (0.28, 0.24, 0.12). At their nearest, the two edges' k-points lie 0.30 Å⁻¹ apart. The least direct gap is 1.01 eV, at a point near k = (0.47, 0, 0). Here k is in the reciprocal axes of the conventional cell."]}, "run_times": {"this_calculation": ["VASP, r²SCAN single point (16 atoms, 16 k-points, spin-polarised, light settings): 4.8 min on 4 vCPUs (Intel Xeon).", "VASP, r²SCAN single point, 2 runs (16 atoms): 3.1 min (64 k-points) and 3.4 min (72 k-points) on 16 vCPUs (AMD EPYC).", "The learned potential PET-OMat, finite-difference Hessian to precondition DFT's relaxation (16 atoms): 13 s on 4 vCPUs (AMD EPYC).", "VASP, r²SCAN relaxation (16 atoms, 36 k-points, 4 steps): 5.9 min on 16 vCPUs (AMD EPYC).", "VASP, r²SCAN single point with band energies (16 atoms, 72 k-points, bands at 192 k-points): 19 min on 16 vCPUs (AMD EPYC).", "Together these used 8.8 vCPU-hours."]}}